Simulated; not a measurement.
{"formula": "Sr2ScNbO6", "space_group": "P2_1/c", "property": "relaxed structure and formation energy", "method": {"name": "r²SCAN", "program": "dft", "known_error": "On oxides and halides in our tests, it missed measured formation enthalpies by 0.07 eV per atom and volumes by 1% on average. Its competing phases and elements may have used one too. Put on one zero, their energies agreed within 0.13 meV per atom in nine of ten, but about one magnetic run in fifty ended in another state."}, "notes": ["A learned potential took the relaxation's first steps, and DFT finished it. No distortion of lower symmetry was looked for, except any that an order of spins or orbitals brings, so the crystal may be unstable against one.", "The hull is built from a list of measured and predicted phases of these elements, in the same method. Most of those were relaxed by a learned potential and then loosely by DFT, which in a few left the potential's cell as it was.", "In our tests the cohesive energies of 22 transition metals missed by 0.4 eV per atom on average, and a compound carries its elements' errors in proportion.", "A label such as O1 counts that element's sites, in the structure's order.", "The formation energy is relative to fcc Sr (ferromagnetic in r²SCAN, unlike the real metal; the moments lower that metal by about 8 meV per Sr atom), hcp Sc (ferromagnetic in r²SCAN, unlike the real metal; the moments lower that metal by about 40 meV per Sc atom), bcc Nb and O₂ molecules.", "Our list of phases has no other structure of this formula, so none was compared.", "The relaxed crystal is itself among the listed phases, one from the Materials Project.", "In a wide-gap oxide of Ti, V, Nb, Ta, Mo or W, the gap in r²SCAN is typically 0 to 15% below the measured edge of absorption, by our tests."], "values": {"formation_energy_eV_per_atom": -3.423, "energy_above_hull_meV_per_atom": 0, "cohesive_energy_eV_per_atom": 6.53, "band_gap_eV": 3.54, "gap_is_direct": false, "least_direct_gap_eV": 3.56, "density_g_per_cm3": 5.19, "volume_Å3_per_atom": 13.1, "magnetic_order": "none", "dimensions_of_bonding": 3, "is_polar": false, "nearest_neighbours_Å": {"Nb–O": 1.99, "Sc–O": 2.1, "Sr–O": 2.54}, "neighbours": {"Sr": "12 O at 2.54 to 3.26 Å [distorted SrO₁₂ cuboctahedron]", "Sc": "6 O at 2.10 Å [ScO₆ octahedron]", "Nb": "6 O at 1.99 Å [NbO₆ octahedron]", "O1": "1 Nb at 1.99 Å, 1 Sc at 2.10 Å (Nb–O–Sc 160°) and 4 Sr (2 at 2.54 to 2.70 and 2 at 3.06 to 3.18 Å)", "O2": "1 Nb at 1.99 Å, 1 Sc at 2.10 Å (Nb–O–Sc 161°) and 3 Sr (1 at 2.57, 1 at 2.76 and 1 at 2.86 Å)", "O3": "1 Nb at 1.99 Å, 1 Sc at 2.10 Å (Nb–O–Sc 161°) and 3 Sr (1 at 2.56, 1 at 2.77 and 1 at 2.85 Å)"}, "shortest_distances_of_other_pairs_Å": {"Sr–Sc": 3.39, "Sr–Nb": 3.39, "Sr–Sr": 4.0}, "lowest_mixture_of_other_formulas": [{"formula": "Sr5Nb4O15", "space_group": "P-3c1", "share_of_atoms": 0.4, "formation_energy_eV_per_atom": -3.215, "structure_is_from": "the Materials Project"}, {"formula": "SrSc2O4", "space_group": "Pnma", "share_of_atoms": 0.35, "formation_energy_eV_per_atom": -3.647, "structure_is_from": "the Materials Project"}, {"formula": "Sr4Nb2O9", "space_group": "P6_3/m", "share_of_atoms": 0.25, "formation_energy_eV_per_atom": -3.182, "structure_is_from": "the Materials Project"}], "energy_above_that_mixture_meV_per_atom": -64}, "structure": {"cell": {"a": 5.702, "b": 5.706, "c": 9.861, "beta": 125.27}, "sites": [["Sr", "4e", 0.2541, 0.0212, 0.7499], ["Sc", "2a", 0, 0, 0], ["Nb", "2d", 0.5, 0, 0.5], ["O", "4e", 0.1962, 0.0102, 0.2567], ["O", "4e", 0.2613, 0.7166, 0.0313], ["O", "4e", 0.3163, 0.229, 0.032]], "relaxed_in": "r²SCAN", "before_relaxation": {"source": "a calculated one from the Materials Project", "space_group": "P2_1/c", "cell": {"a": 5.767, "b": 5.765, "c": 9.968, "beta": 125.27}, "sites": [["Sr", "4e", 0.2536, 0.016, 0.7502], ["Sc", "2a", 0, 0, 0], ["Nb", "2d", 0.5, 0, 0.5], ["O", "4e", 0.1962, 0.0089, 0.256], ["O", "4e", 0.2623, 0.7197, 0.0309], ["O", "4e", 0.3125, 0.2305, 0.0315]]}}, "notes_on_the_results": {"notes": ["Through its 12 O, Sr shares faces with 6 Sr, 4 Sc and 4 Nb, and corners with 12 Sr. Through its 6 O, Sc shares faces with 8 Sr, and corners with 6 Nb. Through its 6 O, Nb shares faces with 8 Sr, and corners with 6 Sc.", "No moments survive from a start with parallel spins.", "The band gap is indirect, from the zone-boundary point k = (0.5, 0.5, −0.5) to Γ. The least direct gap lies at Γ. Here k is in the reciprocal axes of the conventional cell."]}, "run_times": {"relaxation_and_ground_state": ["r²SCAN single point (20 atoms, 36 k-points, spin-polarised): 27 s on 4 vCPUs (AMD EPYC).", "r²SCAN single point (20 atoms, 150 k-points): 10 s on 16 vCPUs (AMD EPYC).", "r²SCAN relaxation (20 atoms, 36 k-points, 5 steps): 14 s on 16 vCPUs (AMD EPYC).", "r²SCAN single point with band energies, 2 runs (20 atoms, 36 k-points): 14 s (bands at 96 k-points) and 16 s (bands at 43 k-points) on 16 vCPUs.", "Together these used 16 vCPU-minutes."]}}